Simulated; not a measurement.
{"step": "MoCp(CO)2(NO)* → Mo(CO)2(NO)* + (Cp)*", "abbreviations": {"Cp": "cyclopentadienyl, C5H5"}, "face": "Mo(111)", "about": "Part of a network of reactions for the thermal atomic layer deposition of Mo on itself. The slab was cut from the crystal at rev-vdW-DF2's lattice (a = 3.149 Å), and is 9.7 Å thick, with its lowest 50% of atoms held. In rev-vdW-DF2 its surface energy is 8% above that of the lowest face that was tried, (110). In rev-vdW-DF2's tests of this slab with Cl, CO and an adatom, a finer k-mesh than the energies' moved an energy of adsorption by up to 0.03 eV (1.5%), a wider cell (where the site was the same) by 0.010 eV (0.6%), and more held layers by 0.06 eV (3.7%), where the percentages are of those energies' mean size.", "method": "Plane-wave PAW DFT in our DFT code. rev-vdW-DF2 made the structures and vibrations, from starts that learned potentials proposed, and r²SCAN+rVV10, optB88-vdW and RPBE are single points on those structures. optB88-vdW is close kin to rev-vdW-DF2, so their agreement shows little, and RPBE has no dispersion, so it binds large fragments too weakly. A star marks what is adsorbed. Each fragment is alone in its cell on a clean face, where a film that grows is crowded and rough. Energies are electronic, with no zero-point energy unless they say so. The slab is Mo108, with its lowest 54 atoms held, in a cell of 1.55 nm² by 25 Å, with a dipole correction. Its k-mesh is 2×2 shifted for structures and 2×2 shifted for energies, which are extrapolated from a Gaussian smearing of 0.2 eV. Each energy had a search for lower electronic states. rev-vdW-DF2's also tested for a magnet, and the other methods have spin only where it found one. Wavenumbers are with the slab held still, so by the reduced mass the stretch of a bond to one of its atoms is too low, by up to about half where that atom is much the lighter. Reactants and products are each at their lowest found, and apart, from runs that aren't among those timed here. For a metal complex that any cycle doses, a whole silane, H2, O2, O3 and N2O, that is only among the forms in which it lands from the gas. Free molecules and solids were relaxed in rev-vdW-DF2 too, in cells and meshes of their own, and each method has one cutoff for them and the slab. Atoms count as bonded within 1.22 times the sum of their covalent radii plus 0.1 Å, and hollows of different stacking aren't told apart.", "search": "The learned potential PET-MAD began 32 scans, and refined the lowest, which it also tried at 24 other places. Another learned potential climbed from 32 copies of the lowest tops. DFT tried 3 of the lowest paths, and a lower one may exist. Moves between sites and conformers are taken to be faster than the step. One calculator jumped between all these structures, which is the likely cause of any warning on its trajectory's energy.", "known_errors": ["Against 15 barriers of small molecules on Ru, Rh, Ir and NiAl, derived from measurements (three are those of functionals that match molecular beams, one of them RPBE), the mean absolute error was 0.41 eV (46% of the mean size) in rev-vdW-DF2, 0.50 (55%) in r²SCAN+rVV10, 0.35 (39%) in optB88-vdW and 0.16 (18%) in RPBE. On average rev-vdW-DF2 put the 7 from the gas 0.56 eV (77%) too low, the 5 splittings on the surface 0.29 eV (31%) too low and the 3 recombinations 0.28 eV (22%) too high. In rev-vdW-DF2, 29 differences between them of over 0.2 eV (0.87 on average) were 58% off, and 86% had the right sign. So rev-vdW-DF2 missed our pass mark (0.2 eV and 25%, with differences under 50% off and 85% right in sign). RPBE met it. Trends between faces are barely tested. No measured case had a halogen, a precursor or a large ligand, or was on Mo or a silicide.", "In all 26 whole reactions that were checked against tabulated enthalpies (of metal halides, carbonyls and RuO₄), all four methods put the way from the gaseous precursor to the film too far uphill, by a mean 1.6 to 1.9 eV a molecule (47% to 57% of the mean size). Their spread doesn't show this error, and how it's shared among the steps is unknown.", "A random 162 steps were searched again on PET-MAD alone, about three times as hard and from another seed. In rev-vdW-DF2 its top was over 0.1 eV lower (about 14% of a typical barrier) in 24, and that much higher in 11. Only 10 of the lower ones were converged saddles that lead to the products, and those were at most 0.5 eV lower.", "As a test of the program alone, VASP made r²SCAN+rVV10 single points on the same structures for 1099 steps of smaller fragments without spin. Its barriers differed from our DFT code's by a mean 0.004 eV (0.6% of their mean size), and by at most 0.03."], "outcome": "The top is a saddle that was converged on DFT's forces, with a negative curvature along its mode. DFT relaxations from its two sides gave the structures before and after it. Those could stop at 0.05 eV/Å, so either may be a shelf and no true minimum.", "top_above_the_reactants_eV": {"rev-vdW-DF2": 0.75, "r²SCAN+rVV10": 0.84, "optB88-vdW": 0.71, "RPBE": 0.65, "range": "0.19 eV, 26% of their mean size (0.13 eV without RPBE)"}, "top_above_the_free_molecule_eV": {"rev-vdW-DF2": -4.74, "r²SCAN+rVV10": -5.39, "optB88-vdW": -4.6, "RPBE": -2.01, "range": "3.38 eV, 81% of their mean size (0.79 eV without RPBE)", "signs": "agree"}, "reaction_energy_eV": {"rev-vdW-DF2": -0.18, "r²SCAN+rVV10": -0.22, "optB88-vdW": -0.19, "RPBE": -0.38, "range": "0.20 eV, 82% of their mean size (0.04 eV without RPBE)", "signs": "agree"}, "rates": {"about": "By transition-state theory, at kT/h over the highest in free energy of the top and the two sides, with no tunnelling, diffusion or count of equivalent paths. Where two fragments meet, a constant is per site, and is to be multiplied by both coverages. The adsorbate's atoms vibrate harmonically on a rigid slab, with imaginary modes and those under 50 cm⁻¹ raised to that, which understates the entropy of what is loosely bound.", "°C": [200, 300, 400], "forward": {"rev-vdW-DF2_zero_point_change_to_the_top_eV": -0.1, "rev-vdW-DF2_prefactor_over_the_top_at_300_°C_per_s": "2.5e+13", "log10_rate_constant_per_s": {"rev-vdW-DF2": [6.4, 7.7, 8.6], "r²SCAN+rVV10": [5.5, 6.9, 8.0], "optB88-vdW": [6.8, 8.0, 8.9], "RPBE": [7.5, 8.6, 9.4], "range": [2.0, 1.7, 1.4], "range_without_RPBE": [1.3, 1.1, 0.9]}}, "backward": {"rev-vdW-DF2_zero_point_change_to_the_top_eV": -0.08, "rev-vdW-DF2_prefactor_over_the_top_at_300_°C_per_s": "3.5e+12", "log10_rate_constant_per_s": {"rev-vdW-DF2": [3.4, 5.0, 6.2], "r²SCAN+rVV10": [2.0, 3.9, 5.2], "optB88-vdW": [3.7, 5.2, 6.4], "RPBE": [2.3, 4.2, 5.4], "range": [1.7, 1.3, 1.2], "range_without_RPBE": [1.7, 1.3, 1.2]}}, "from_the_gas": {"about": "Of an ideal gas that is trapped at every collision, and then either leaves or takes this step, on 15 sites a nm².", "collisions_per_site_and_s_at_10_Pa": [5100.0, 4700.0, 4300.0], "log10_chance_per_collision": {"rev-vdW-DF2": [0.0, 0.0, 0.0], "r²SCAN+rVV10": [0.0, 0.0, 0.0], "optB88-vdW": [0.0, 0.0, 0.0], "RPBE": [0.0, 0.0, 0.0], "range": [0.0, 0.0, 0.0], "range_without_RPBE": [0.0, 0.0, 0.0]}}}, "in_rev-vdW-DF2": {"apart": {"MoCp(CO)2(NO)*": "Mo to 6 Mo; C to 1 Mo (×6); O to 1 Mo; C to 2 Mo; O to 2 Mo (×2); N to 2 Mo", "Mo(CO)2(NO)*": "Mo to 7 Mo; C to 2 Mo; O to 2 Mo (×3); C to 1 Mo; N to 2 Mo", "(Cp)*": "C to 1 Mo (×5)"}, "along_the_path": {"before": {"eV_against_the_top_on_the_structures_mesh": -0.28, "parting_Mo1–C4_Å": 2.52, "bonded": "Mo to 7 Mo; C to 2 Mo (×3); C to 1 Mo (×3); O to 2 Mo (×2); N to 2 Mo"}, "top": {"eV_against_the_top_on_the_structures_mesh": 0.0, "parting_Mo1–C4_Å": 3.21, "bonded": "Mo to 7 Mo; C to 1 Mo (×5); C to 2 Mo; O to 2 Mo (×2); N to 2 Mo"}, "after": {"eV_against_the_top_on_the_structures_mesh": -0.24, "parting_Mo1–C4_Å": 3.79, "bonded": "Mo to 7 Mo; C to 1 Mo (×4); C to 2 Mo (×3); O to 2 Mo (×2); N to 2 Mo"}}, "at_the_top": {"bonds_to_the_slab_Å": {"Mo1–Mo(s)": [2.68, 2.7, 2.89, 3.0, 3.01, 3.02, 3.3], "C2–Mo(s)": [2.32], "C4–Mo(s)": [2.42], "C6–Mo(s)": [2.45], "C10–Mo(s)": [2.52], "C12–Mo(s)": [2.5], "C14–Mo(s)": [2.09, 2.17], "O15–Mo(s)": [2.21, 2.28], "N16–Mo(s)": [2.03, 2.14], "O17–Mo(s)": [2.15, 2.23]}, "own_bonds_Å": {"C2–C4": 1.48, "C4–C6": 1.44, "C6–C8": 1.43, "C2–C10": 1.45, "C8–C10": 1.42, "Mo1–C12": 2.0, "C12–O13": 1.17, "Mo1–C14": 2.19, "C14–O15": 1.31, "Mo1–N16": 2.09, "N16–O17": 1.44}, "bader_charge_e": -2.89, "bader_charges_e": {"Mo1": 0.81, "C2": -0.24, "C4": -0.21, "C6": -0.16, "C8": -0.1, "C10": -0.16, "C12": 0.65, "O13": -1.1, "C14": -0.04, "O15": -1.13, "N16": -0.7, "O17": -0.71}, "work_function_eV": {"clean": 4.27, "with_it": 4.33}, "d_band_centre_of_the_bonded_atoms_when_clean_eV": -0.15, "largest_move_of_a_slab_atom_Å": 0.24, "wavenumbers_cm-1": "63i 59 73 83 125 137 145 163 167 200 213 217 229 275 297 331 342 393 405 434 450 460 523 531 535 551 620 633 642 665 728 749 822 835 936 948 1019 1021 1036 1116 1203 1253 1304 1349 1363 1841 2954 3005 3022 3061 3070", "structure_Å": "Mo1 0.00 0.00 1.10; C2 -0.43 4.19 1.92; H3 0.57 4.32 2.34; C4 -1.11 2.88 2.00; H5 -0.64 2.08 2.59; C6 -2.52 3.15 2.13; H7 -3.26 2.43 2.51; C8 -2.72 4.56 2.13; H9 -3.65 5.06 2.45; C10 -1.45 5.20 2.05; H11 -1.28 6.25 2.31; C12 -0.21 -1.55 2.35; O13 -0.39 -2.39 3.14; C14 -2.17 -0.15 1.29; O15 -3.02 -1.14 1.43; N16 2.08 -0.04 1.25; O17 2.92 -1.21 1.39; Mo(s) 0.01 0.33 -1.56; Mo(s) 0.04 2.87 -0.52; Mo(s) 2.22 -1.04 -0.64; Mo(s) -2.20 -1.02 -0.69; Mo(s) -2.20 1.66 0.22; Mo(s) 0.04 -2.49 0.05; Mo(s) 2.32 1.64 0.14; Mo(s) 0.04 5.47 0.04; Mo(s) -4.42 -2.21 0.09; Mo(s) 4.46 -2.17 0.09"}}, "notes": ["Whatever has over nine atoms other than H is in a wider cell than the rest. Each energy is taken against its own cell's clean slab."], "doubts": ["Some of these results are doubtful; see the notes after them."], "notes_on_the_results": {"doubts": ["MoCp(CO)2(NO)* has a ring that lies on the slab, and holds its Mo by only one carbon, so it's well on the way to splitting.", "On PET-MAD the molecule broke as it landed in 14 of 112 tries, so it probably also has a faster way to split than this one."]}, "run_times": ["a search for a fragment's poses with the learned potential PET-MAD (125 atoms): 3,898 s on 16 vCPUs (Intel Xeon).", "a search for a step's saddles with the learned potential PET-MAD (125 atoms): 2,862 s on 16 vCPUs (AMD EPYC).", "rev-vdW-DF2 search for a saddle and its ends in our DFT code, with the learned potential PET-MAD choosing the steps, 2 runs (125 atoms): 617 to 2,719 s each on 16 vCPUs (AMD EPYC, Intel Xeon).", "rev-vdW-DF2 relaxation of a slab in our DFT code (108 atoms): 110 s on 16 vCPUs (AMD EPYC).", "rev-vdW-DF2 single point on a slab in our DFT code, with a search for lower electronic states, 3 runs (108 to 125 atoms): 103 to 1,193 s each on 16 vCPUs (AMD EPYC, Intel Xeon).", "r²SCAN+rVV10 single point on a slab in our DFT code, with a search for lower electronic states, 2 runs (108 to 125 atoms): 381 to 924 s each on 16 vCPUs (Intel Xeon).", "optB88-vdW single point on a slab in our DFT code, with a search for lower electronic states, 2 runs (108 to 125 atoms): 67 to 109 s each on 16 vCPUs (AMD EPYC, Intel Xeon).", "RPBE single point on a slab in our DFT code, with a search for lower electronic states, 2 runs (108 to 125 atoms): 47 to 66 s each on 16 vCPUs (AMD EPYC).", "searches for saddles and their ends with a learned potential, and not DFT (125 atoms): 18 s on one shared H100.", "rev-vdW-DF2 force constants of an adsorbate by finite differences in our DFT code, 3 runs (125 atoms): 1,528 to 1,834 s each on 16 vCPUs (Intel Xeon)."]}